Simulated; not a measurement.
{"material": "Cr(110) on RuSi(110) (caesium chloride structure)", "family": "metal films on silicides and a germanide", "design": {"metal": "Cr(110)", "substrate": "RuSi(110)"}, "interface": "Cr(110) on RuSi(110) (caesium chloride structure)", "metal_structure": "bcc", "model": "A clean film on a clean face, at 0 K. It is strained to a common cell with at least six of its atoms to a layer, and never to a smaller one or a multiple of that, even where the two lattices match, so it usually meets the face at many different sites. The work of adhesion is the work to part them, or twice the metal's surface energy if that is less. The contact angle follows from it by the Young–Dupré equation.", "method": "r²SCAN+rVV10 with PAW at 450 eV, in our DFT code. The learned potential PET-MAD searched for the face's reconstruction and the film's placing, and DFT relaxed the lowest that it found, with the ceramic's lower half held and the film's outer layers rigid. There is no dipole correction. Each material's crystal and surface energy, and an insulator's band edges, were calculated once beforehand, and aren't among this design's timed runs.", "check_against_measurements": {"summary": "No measurement of wetting was found for these crystals, so the values are unchecked. On insulating oxides and halides, the same method's changes were 0.73 J/m² off, against 0.84 for predicting none.", "properties": {}}, "warnings": ["This method makes chromium far too magnetic, with 2.4 to 2.8 μB inside test films and a lattice constant of 2.945 Å in our DFT code, and 2.7 μB and 2.950 Å for the crystal in VASP, against a measured 0.62 μB and 2.884 Å (as quoted by Harris-Lee et al. 2021, arXiv:2103.02532). Held nonmagnetic, in cells of other strains, its surface energy was a quarter higher, and its work to part about 0.1 J/m² higher on three oxides and 1.0 higher on one nitride. So its values needn't be real chromium's.", "The pair was screened for reactions by a potential with no spin, which can miss this metal's."], "work_of_adhesion_J_per_m2": 4.53, "work_to_part_J_per_m2": 4.53, "work_to_part_before_sides_relax_J_per_m2": 4.63, "work_to_part_by_PET_MAD_J_per_m2": 4.78, "given_back_as_sides_relax_J_per_m2": {"film": 0.03, "ceramic": 0.07}, "contact_angle_degrees": 64, "metal_surface_energy_J_per_m2": 3.13, "ceramic_surface_energy_mean_of_both_faces_J_per_m2": 2.08, "first_layer_above_highest_ceramic_atom_angstrom": 2.1, "first_layer_to_nearest_ceramic_atom": {"Cr–Si": {"least_angstrom": 2.52, "mean_angstrom": 2.6, "film_atoms": 6, "film_atoms_near_the_least": 6, "near_means_within_angstrom": 0.35}, "Cr–Ru": {"least_angstrom": 2.62, "mean_angstrom": 2.69, "film_atoms": 6, "film_atoms_near_the_least": 6, "near_means_within_angstrom": 0.35}}, "in_the_top_angstrom_of_a_cell_of_the_bare_face": "1 Si and 1 Ru", "area_angstrom2": 35.9, "film_principal_strains": [-0.0126, -0.0126], "angle_as_laid_between_film_shortest_in_plane_bond_and_face_shortest_repeat_degrees": 15.8, "k_mesh": [5, 4, 1], "crystals": ["RuSi is indexed in Pm-3m, with a = 2.908 Å, as DFT relaxed it. It started from the Materials Project's entry mp-381, which PET-MAD relaxed first."], "structure_relaxed_by_PET_MAD": {"cell_angstrom": [[-4.113, 2.908, 0.0], [-4.113, -5.816, 0.0], [0.0, 0.0, 25.334]], "elements": ["Si", "Si", "Si", "Ru", "Ru", "Ru", "Si", "Si", "Si", "Ru", "Ru", "Ru", "Si", "Si", "Si", "Ru", "Ru", "Ru", "Si", "Si", "Si", "Ru", "Ru", "Ru", "Cr", "Cr", "Cr", "Cr", "Cr", "Cr", "Cr", "Cr", "Cr", "Cr", "Cr", "Cr", "Cr", "Cr", "Cr", "Cr", "Cr", "Cr", "Cr", "Cr", "Cr", "Cr", "Cr", "Cr"], "positions_angstrom": [[-6.166, -1.45, 5.5], [-6.166, -4.359, 5.5], [-2.054, -1.45, 5.5], [-4.112, -2.909, 5.63], [-4.112, 2.907, 5.63], [-4.112, -0.001, 5.63], [-4.113, -1.454, 7.602], [-4.113, -4.362, 7.602], [-4.113, 1.454, 7.602], [-6.169, -2.908, 7.602], [-2.056, -0.0, 7.602], [-2.056, -2.908, 7.602], [-6.181, -1.424, 9.653], [-2.052, 1.443, 9.629], [-2.059, -1.468, 9.648], [-4.132, -2.894, 9.65], [0.027, -0.004, 9.63], [-4.124, -0.0, 9.665], [-4.169, -1.403, 11.818], [-4.123, -4.377, 11.7], [-4.049, 1.405, 11.79], [-6.173, -2.917, 11.664], [-2.003, 0.018, 11.628], [-6.217, 0.013, 11.707], [-11.132, -3.799, 13.848], [-9.79, -7.57, 13.866], [-8.369, -2.818, 13.778], [-6.396, -4.303, 13.831], [-9.103, -5.257, 13.91], [-11.932, -6.154, 13.838], [-7.735, -4.745, 15.784], [-10.495, -5.709, 15.807], [-13.24, -6.698, 15.762], [-9.796, -3.294, 15.792], [-8.429, -7.17, 15.813], [-11.161, -8.126, 15.767], [-11.172, -3.776, 17.752], [-9.801, -7.654, 17.752], [-8.43, -2.807, 17.752], [-6.374, -4.261, 17.752], [-9.116, -5.23, 17.752], [-11.858, -6.2, 17.752], [-7.745, -4.746, 19.834], [-10.487, -5.715, 19.834], [-13.228, -6.685, 19.834], [-9.801, -3.292, 19.834], [-8.43, -7.169, 19.834], [-11.172, -8.139, 19.834]]}, "structure_relaxed_by_DFT": {"cell_angstrom": [[-4.113, 2.908, 0.0], [-4.113, -5.816, 0.0], [0.0, 0.0, 25.334]], "elements": ["Si", "Si", "Si", "Ru", "Ru", "Ru", "Si", "Si", "Si", "Ru", "Ru", "Ru", "Si", "Si", "Si", "Ru", "Ru", "Ru", "Si", "Si", "Si", "Ru", "Ru", "Ru", "Cr", "Cr", "Cr", "Cr", "Cr", "Cr", "Cr", "Cr", "Cr", "Cr", "Cr", "Cr", "Cr", "Cr", "Cr", "Cr", "Cr", "Cr", "Cr", "Cr", "Cr", "Cr", "Cr", "Cr"], "positions_angstrom": [[-6.166, -1.45, 5.5], [-6.166, -4.359, 5.5], [-2.054, -1.45, 5.5], [-4.112, -2.909, 5.63], [-4.112, 2.907, 5.63], [-4.112, -0.001, 5.63], [-4.113, -1.454, 7.602], [-4.113, -4.362, 7.602], [-4.113, 1.454, 7.602], [-6.169, -2.908, 7.602], [-2.056, 0.0, 7.602], [-2.056, -2.908, 7.602], [-6.182, -1.438, 9.64], [-2.05, 1.438, 9.626], [-2.055, -1.468, 9.65], [-4.128, -2.894, 9.643], [0.017, -0.009, 9.617], [-4.121, -0.009, 9.665], [-4.156, -1.428, 11.794], [-4.128, -4.371, 11.679], [-4.05, 1.408, 11.741], [-6.184, -2.923, 11.628], [-1.996, 0.002, 11.634], [-6.207, -0.018, 11.685], [-11.154, -3.781, 13.924], [-9.821, -7.569, 13.918], [-8.388, -2.823, 13.834], [-6.378, -4.279, 13.891], [-9.109, -5.226, 13.941], [-11.93, -6.122, 13.884], [-7.737, -4.727, 15.99], [-10.502, -5.69, 15.998], [-13.243, -6.666, 15.974], [-9.794, -3.274, 15.985], [-8.44, -7.145, 16.001], [-11.178, -8.112, 15.973], [-11.177, -3.756, 18.082], [-9.806, -7.634, 18.082], [-8.435, -2.787, 18.082], [-6.378, -4.241, 18.082], [-9.12, -5.21, 18.082], [-11.862, -6.18, 18.082], [-7.749, -4.726, 20.165], [-10.491, -5.695, 20.165], [-13.233, -6.664, 20.165], [-9.806, -3.272, 20.165], [-8.435, -7.149, 20.165], [-11.177, -8.118, 20.165]]}, "notes_on_the_results": {"warnings": ["The ceramic itself would cleave for less than the work of adhesion, at 4.16 J/m²."]}, "run_times": ["search of a film's placings with PET-MAD (48 atoms): 47 s on 16 vCPUs (AMD EPYC).", "r²SCAN+rVV10 relaxation of a slab in our DFT code, 6 runs (24 to 48 atoms): 38 to 203 s each on 16 vCPUs (AMD EPYC)."]}